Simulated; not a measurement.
{"formula": "Zr0.75Hf0.25", "space_group": "P6_3/mmc", "property": "random alloy", "of": {"alloy": "Zr1-xHfx", "x": 0.25}, "method": {"name": "r²SCAN on a special quasirandom cell of 60 atoms, at 0 K and without the entropy of mixing", "program": "The DFT code, and icet 4.0 for the arrangement", "known_error": "In our tests on six alloys of two metals, the mixing energy missed the measured or fitted one by 17 meV per atom on average, and by 48 in Cu–Au."}, "notes": ["Neither end member was found to have moments, and the cell was calculated without spin.", "The distances are means over each shared site's 12 nearest atoms.", "The formation energy is relative to hcp Hf and ω-Zr (lower in r²SCAN than its usual form)."], "values": {"mixing_energy_meV_per_atom": 2.0, "interaction_parameter_eV_per_shared_site": 0.01, "formation_energy_eV_per_atom": 0.011, "density_g_per_cm3": 8.08, "volume_Å3_per_atom": 23.22, "volume_above_vegards_law_percent": 0.0, "mean_nearest_neighbour_distances_Å": {"Zr–Zr": 3.21, "Zr–Hf": 3.2, "Hf–Hf": 3.18}}, "structure": {"cell": {"a": 3.234, "c": 5.126}, "sites": [[{"Zr": 0.75, "Hf": 0.25}, "2c", "1/3", "2/3", 0.25]], "relaxed_in": "r²SCAN", "starting_structure": "one between the relaxed Zr and Hf, both begun in the structure of Zr, which is a measured one from the Crystallography Open Database"}, "ground_state": {"method": "r²SCAN", "program": "dft", "energy_above_hull_meV_per_atom": 34}, "notes_on_the_results": {"notes": ["Among measured and predicted phases the hull is of HfZr2 (P6/mmm) and Zr in its lowest form, and lies 32 meV per atom below the end members in this structure, from which the mixing energy is taken.", "The mixing energy takes the end members on the cell's own k-points, and would be 1.9 meV per atom with them on their usual meshes. In our tests on small cells of metals, the k-points left errors of up to 4 meV per atom in the mixing energy.", "The structure is the supercell's average, in Zr's symmetry, and the atoms lie up to 0.04 Å from its sites. A learned potential took the relaxation's first steps, and DFT finished it.", "Another structure of this formula, one from the Materials Project in space group P6_3/mmc, is level with the crystal, and has nearly the same volume."]}, "run_times": {"this_property": ["r²SCAN single point, 8 runs (2 atoms): from 2 s (245 k-points, spin-polarised) to 58 s (2,160 k-points) on 4 vCPUs, summing to 2.0 min.", "r²SCAN single point (60 atoms, 72 k-points): 21 min on 16 vCPUs (AMD EPYC).", "r²SCAN relaxation, 4 runs (2 atoms): from 10 s (2,250 k-points, 5 steps) to 39 s (5,200 k-points, 4 steps) on 4 vCPUs, summing to 89 s.", "r²SCAN relaxation (60 atoms, 36 k-points, 4 steps): 34 min on 16 vCPUs (Intel Xeon).", "r²SCAN single point with band energies, 2 runs (2 atoms, 1,152 k-points): 5 s (bands at 326 k-points) and 6 s (bands at 356 k-points) on 4 vCPUs (AMD EPYC).", "The learned potential PET-MAD, first guess at the structure, which DFT may not use (2 atoms): 12 s on 4 vCPUs (Intel Xeon).", "The learned potential PET-MAD, relaxations of the shaken end members, with the choice of their supercell (60 atoms): 34 s on 4 vCPUs (AMD EPYC).", "icet and the learned potential PET-MAD, search for a special quasirandom structure, and its relaxation to start DFT from (60 atoms): 31 s on 4 vCPUs (AMD EPYC).", "Together these used 15 vCPU-hours.", "Its runs, timed or not, include those on its pure end members."]}}